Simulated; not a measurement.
{"formula": "NaLiPd2F6", "space_group": "R3", "property": "orbital make-up of the electronic states", "method": {"name": "r²SCAN, with Löwdin's projections of the states", "program": "our DFT code", "known_error": "In our tests on 61 crystals, our DFT code and VASP agreed within 0.05 eV on a centre and 1 point on a share nine times in ten, but another choice of orbitals often changes a share by 10 to 60% of itself, and typically moves a centre by 0.1 eV, or by 0.3 for an early metal's d and 0.7 for a metal's p."}, "notes": ["Our DFT code projects the states on free atoms' orbitals, made orthogonal by Löwdin's method, and our own script averages over energy, so counts and shares are approximate.", "A shell's centre is the mean energy of the middle 80% of its filled states, over all its element's atoms, and its marks are the means around their 10% and 90% points. Its count includes its share of the bonds, so a formally empty shell has one too.", "What a shell has below the lowest energy that is counted, as in the 2s bands of N, O and F, is left out, so its count can be short.", "Energies are from the valence-band top, and states are counted down to −12 eV. A shell may have gaps between its marks, so its centre is a mean and needn't be a level. Weight in a distant band can pull a mark far out, and the centre too.", "The shares of the highest filled and the lowest empty state are means over any states that are degenerate with them. Those within 0.3 eV can differ, since a flatter band nearby can outweigh that state.", "The rest of the states lies in shells that aren't named, such as most elements' outer s, or in no orbital, as between the atoms. Most metals' empty p shells aren't projected on, so their neighbours' counts and shares take in part of that weight.", "The remaining notes are on the crystal's structure and ground state.", "r²SCAN can choose the wrong magnetic order, or give one to a crystal that really has none."], "caution": "The crystal's structure or ground state is in some doubt; see the notes after the results.", "structure": {"cell": {"a": 5.434, "c": 14.89}, "sites": [["Na", "3a", 0, 0, 0], ["Li", "3a", 0, 0, 0.4985], ["Pd", "3a", 0, 0, 0.297], ["Pd", "3a", 0, 0, 0.8004], ["F", "9b", 0.0148, 0.3416, 0.5543], ["F", "9b", 0.0291, 0.6477, 0.0607]], "relaxed_in": "r²SCAN", "starting_structure": "a calculated one from the Alexandria database"}, "values": {"filled_shells": {"Pd 4d": {"electrons_per_atom": 8.3, "centre_eV": -1.65, "lower_mark_eV": -5.1, "upper_mark_eV": -0.2}, "F 2p": {"electrons_per_atom": 5.7, "centre_eV": -3.88, "lower_mark_eV": -5.3, "upper_mark_eV": -1.9}}, "shares_within_0.3_eV_of_the_valence_band_top_percent": {"Pd 4d": 63, "F 2p": 33, "the rest": 3}, "shares_within_0.3_eV_of_the_conduction_band_bottom_percent": {"Pd 4d": 75, "F 2p": 20, "the rest": 4}, "shares_of_the_highest_filled_state_percent": {"Pd 4d": 60, "F 2p": 38, "the rest": 3}, "shares_of_the_lowest_empty_state_percent": {"Pd 4d": 76, "F 2p": 17, "the rest": 7}}, "ground_state": {"method": "r²SCAN", "program": "our DFT code", "energy_above_hull_meV_per_atom": 31, "magnetic_order": "ferrimagnetic"}, "notes_on_the_results": {"notes": ["The remaining notes are on the crystal's structure and ground state.", "Its opposed Pd moments are equal, as in an antiferromagnet, and it counts as ferrimagnetic only because no symmetry relates their sites.", "Without a U, the gap in r²SCAN of a compound with moments on an open d shell can be several times too narrow."]}, "run_times": {"this_property": ["Our DFT code, r²SCAN single point with density of states (10 atoms, 6×6×6 k-mesh, 13×13×13 k-mesh for the density of states, spin-polarised): 82 s on 16 vCPUs (Intel Xeon)."]}}